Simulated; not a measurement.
{"formula": "Al4TiO8", "space_group": "C2/m", "property": "point defect", "of": {"defect": "Gd on Ti's site"}, "method": {"name": "HSE06 supercell at one k-point, with the atoms held where r²SCAN left them after a search in PBEsol, and corrected for its size, with the 4f electrons of Gd held in the core, as many as Gd³⁺ has", "program": "VASP 6.6.1, with our DFT code for the band gap and the permittivities, and pydefect 0.10.1 for the correction", "known_error": "This sort of defect wasn't checked systematically, but donors' levels deeper than 0.1 eV were 0.3 eV from measured ones on average, and anion vacancies' 0.5 eV; any level at which the 4f shell of Gd gains or loses an electron is missing, and so is any charge that needs one; it binds localised holes less deeply than our study in r²SCAN, by up to 2 eV in the widest gaps."}, "notes": ["Charges from +1 to −1 were calculated, in a supercell of 104 atoms whose images lie 11.0 Å apart. There, at one mean-value k-point, away from Γ, VASP relaxed eleven defect structures with PBEsol, and then, with r²SCAN, the best at each charge that the defect held. A relaxation stops, often at its first step in the second functional, once it is predicted to gain under 4 meV more in the first or 8 meV in the second, and that gain is counted. One that runs out of steps may have up to 50 meV left. The size correction (after Kumagai and Oba) uses a static permittivity of 8 to 43 by axis.", "The 4f electrons of Gd are held in the core, so any band edge, level or trapping that they would bring is left out.", "Only the nearest neighbours are listed, so longer bonds may be left out.", "In such a compound of Ti, HSE06's gap may be too wide as well as too narrow, and the levels' depths err with it.", "The remaining notes are on the crystal's structure and ground state.", "The gap in r²SCAN is typically 20 to 30% too narrow, by our tests."], "values": {"host_band_gap_eV": 4.17, "stable_charges": [0, -1], "further_charges_may_be_stable": true, "transition_levels": [{"charges": "0/-1", "above_valence_band_eV": 1.01, "below_conduction_band_eV": 3.17}]}, "structure": {"cell": {"a": 11.724, "b": 2.935, "c": 9.248, "beta": 123.82}, "sites": [["Al", "4i", 0.238, 0, 0.6323], ["Al", "4i", 0.4631, 0, 0.2892], ["Ti", "2a", 0, 0, 0], ["O", "4i", 0.1047, 0, 0.6846], ["O", "4i", 0.1702, 0, 0.2259], ["O", "4i", 0.3564, 0, 0.5435], ["O", "4i", 0.439, 0, 0.0834]], "relaxed_in": "r²SCAN", "starting_structure": "a calculated one, made by putting other elements into a structure from the Materials Project or the Crystallography Open Database and relaxing it with the learned potential PET-OMat"}, "ground_state": {"method": "r²SCAN", "program": "our DFT code", "energy_above_hull_meV_per_atom": 21, "magnetic_order": "none"}, "notes_on_the_results": {"notes": ["VASP then ran HSE06 on two of the defect's structures and on the perfect cell, with the atoms held. Those are the states that were stable in r²SCAN or might become so, and the hybrid hasn't tested any other charge. The valence-band top is the perfect cell's highest level, moved by r²SCAN's step from its k-point to the true top, and the gap of 4.2 eV is HSE06's by our DFT code.", "As the Fermi level rises through the gap, the defect's charge goes from 0 to −1. (0/−1) lies 1.01 eV above the valence-band top and 3.17 eV below the conduction-band bottom. No positive state was found to be stable in the gap (but no starting structure put a second hole into the first one's distortion).", "Counting from the valence-band top, the study from r²SCAN's energies, in the same gap, has (0/−1) at 1.61 eV. That study's energy at a charge of 0 isn't plain r²SCAN's, whose self-interaction tends to spread a carrier. The trapped hole's energy is taken from its orbital, as calculated in the same structure without that carrier.", "At a charge of −1, it has 6 O at 2.14 to 2.22 Å, where Ti had 6 O at 1.93 to 1.97 Å. At a charge of 0, with one unpaired electron and 78% of the atoms' spin on one O, it has 6 O at 2.14 to 2.24 Å, where Ti had 6 O at 1.93 to 1.97 Å.", "With self-interaction taken out, the study in r²SCAN traps a hole 1.61 eV from the valence-band top, at a charge of 0. Methods can differ by half an eV or more on such a carrier, even on one structure."]}, "run_times": {"this_property": ["Our DFT code, r²SCAN single point (13 atoms, 80 k-points): 6 s on 4 vCPUs (Intel Xeon 6975P-C).", "Our DFT code, HSE06 single point with band energies (13 atoms, 108 k-points, bands at 3 k-points): 63 s on 16 vCPUs (AMD EPYC).", "Our DFT code, r²SCAN single point with band energies (13 atoms, 144 k-points, bands at 4 k-points): 9 s on 4 vCPUs (AMD EPYC).", "Our DFT code, r²SCAN DFPT Γ-point phonons, permittivity and Born charges with their ground state (13 atoms, 108 k-points, further k-points of its own for the field's response): 40 s on 4 vCPUs (Intel Xeon 6975P-C).", "pydefect, finite-size charge corrections, 21 runs: 2 to 4 s each on 4 vCPUs (AMD EPYC), summing to 61 s.", "Its runs, timed or not, include those on the perfect crystal, and the semilocal search for the defect's structures."]}}